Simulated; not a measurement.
{"formula": "IrNb3S8", "space_group": "C2/m", "property": "electric field gradients and quadrupole couplings", "method": {"name": "r²SCAN+rVV10", "program": "dft", "known_error": "These runs use's own PAW data, which differ from the ground state's."}, "notes": ["The gradients are for atoms at rest. Vzz is the tensor's principal value of largest size. A coupling is the size of eQVzz/h, for the isotope's tabulated quadrupole moment Q (Stone, IAEA, INDC(NDS)-0833, 2021). A site's number counts its element's sites in the structure's order.", "Spin–orbit coupling is left out, which can move the gradients at and beside Ir. In our tests it moved some heavy elements' by next to nothing, and Bi's in Bi₂Se₃ by over half."], "caution": "The crystal's structure or ground state is in some doubt; see the notes after the results.", "structure": {"cell": {"a": 11.604, "b": 6.709, "c": 8.301, "beta": 134.42}, "sites": [["Ir", "2a", 0, 0, 0], ["Nb", "2b", 0, 0.5, 0], ["Nb", "4e", 0.25, 0.25, 0], ["S", "4i", 0.0346, 0, 0.7442], ["S", "4i", 0.4613, 0, 0.2563], ["S", "8j", 0.2087, 0.244, 0.2545]], "relaxed_in": "r²SCAN+rVV10", "starting_structure": "a calculated one from the Materials Project"}, "values": {"sites": {"Ir": {"Vzz_1e21_V_per_m2": -12.0, "asymmetry": 0.08, "Vzz_axis": "at 51° to its shortest bond (to S)", "isotope": "191Ir", "quadrupole_coupling_size_MHz": 237, "highest_NQR_line_MHz": 118}, "Nb1": {"Vzz_1e21_V_per_m2": -8.78, "asymmetry": 0.21, "isotope": "93Nb", "quadrupole_coupling_size_MHz": 67.9, "highest_NQR_line_MHz": 11.3}, "Nb2": {"Vzz_1e21_V_per_m2": -9.1, "asymmetry": 0.24, "isotope": "93Nb", "quadrupole_coupling_size_MHz": 70.4, "highest_NQR_line_MHz": 11.7}, "S1": {"Vzz_1e21_V_per_m2": 10.5, "asymmetry": 0.15, "isotope": "33S", "quadrupole_coupling_size_MHz": 17.7, "highest_NQR_line_MHz": 8.87}, "S2": {"Vzz_1e21_V_per_m2": -1.86, "asymmetry": 0.04, "isotope": "33S", "quadrupole_coupling_size_MHz": 3.12, "highest_NQR_line_MHz": 1.56}, "S3": {"Vzz_1e21_V_per_m2": 10.6, "asymmetry": 0.14, "isotope": "33S", "quadrupole_coupling_size_MHz": 17.8, "highest_NQR_line_MHz": 8.92}}}, "ground_state": {"method": "r²SCAN+rVV10", "program": "dft", "energy_above_hull_meV_per_atom": 101, "magnetic_order": "none"}, "notes_on_the_results": {"notes": ["By Löwdin's projections in the DFT code, Ir's d orbitals hold 7.77 electrons, and dxy + dx²−y² − (dxz + dyz)/2 − dz² is +0.03, with z along the axis of Vzz. These counts move charge from anions to cations, so they compare only between sites with like neighbours, and to about 0.03 electron. A positive imbalance makes Vzz more positive, but uneven p orbitals, which aren't counted, often outweigh it.", "The gradient at Ir is less sure than the known error says.", "At Nb1, Nb2, S1, S2 and S3, a coarser mesh of k-points may change the gradient by up to a quarter, or by 0.04 × 10²¹ V/m² where it is small.", "The remaining notes are on the crystal's structure and ground state.", "Another structure of this formula, one built by analogy in space group Cc, lies 47 meV per atom below the crystal."]}, "run_times": {"this_property": ["r²SCAN+rVV10 single point with electric field gradients (12 atoms, 864 k-points): 71 s on 4 vCPUs (Intel Xeon).", "r²SCAN+rVV10 single point with electric field gradients on a coarser k-mesh as a check (12 atoms, 360 k-points): 20 s on 4 vCPUs (Intel Xeon).", "r²SCAN+rVV10 single point (12 atoms, 360 k-points): 25 s on 16 vCPUs (Intel Xeon).", "Together these used 13 vCPU-minutes."]}}